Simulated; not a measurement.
{"formula": "Ba6PS4", "space_group": "Cmcm", "property": "magnetic moments under pressure", "method": {"name": "r²SCAN+rVV10, from cells of slightly less and more volume with the shape and atoms relaxed, at 0 K", "program": "dft", "known_error": "In our tests of r²SCAN on three strongly magnetic metals, the net moment's fall with pressure was within 12% of the measured one in two of them, but three times too small in YFe₂, and in 29 crystals whose d ln m/d ln V was 1 or more, another meta-GGA found no magnetic order in half, and typically differed by a factor of two in the rest."}, "notes": ["The remaining notes are on the crystal's structure and ground state.", "r²SCAN+rVV10 can give a metal moments that are too large, or that the real one lacks, and can choose the wrong order."], "caution": "The crystal's structure or ground state is in some doubt; see the notes after the results.", "values": {"log_moment_slope_with_log_volume": 0.99, "hydrostatic_bulk_modulus_GPa": 36.8}, "structure": {"cell": {"a": 4.518, "b": 14.787, "c": 22.697}, "sites": [["Ba", "4a", 0, 0, 0], ["Ba", "4c", 0, 0.1835, 0.25], ["Ba", "8f", 0, 0.2751, 0.5852], ["Ba", "8f", 0, 0.4499, 0.1678], ["P", "4c", 0, 0.842, 0.25], ["S", "8f", 0, 0.091, 0.1253], ["S", "8f", 0, 0.3615, 0.0424]], "relaxed_in": "r²SCAN+rVV10", "starting_structure": "a calculated one from the Alexandria database"}, "ground_state": {"method": "r²SCAN+rVV10", "program": "dft", "energy_above_hull_meV_per_atom": 46, "magnetic_order": "ferromagnetic", "kind_of_order_is_decided_in_this_method": false}, "notes_on_the_results": {"notes": ["With 2% less and more volume (steps of 0.02 in ln V), and the shape and atoms relaxed, in the same magnetic order, the pressure changes by +0.77 and −0.70 GPa, which is a bulk modulus of 36.8 GPa. Each 1% of volume changes a by 0.27%, b by 0.32% and c by 0.41%.", "The integral of the spin density's size, which is 0.09 μB per atom, changes by −2.00% when squeezed and by +1.94% when stretched, so d ln m/d ln V is 0.99. The net moment changes by −0.021 and +0.020 μB per formula unit.", "The remaining notes are on the crystal's structure and ground state.", "The magnetic order is undecided, since a rougher run with opposed spins, which are slight within the atomic spheres, ended near or below parallel spins and wasn't followed up.", "The ground state's Fermi level lies about 0.3 eV above a gap of about 1.0 eV, with 2 electrons between them for every 22 atoms."]}, "run_times": {"this_property": ["r²SCAN+rVV10 relaxation in a fixed cell, 6 runs (22 atoms, 225 k-points, spin-polarised): from 61 s (3 steps) to 4.5 min (4 steps) on 16 vCPUs, summing to 14 min."]}}